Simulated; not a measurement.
{"formula": "WS2", "space_group": "P-6m2", "property": "lattice thermal conductivity", "of": {"temperature_K": 300}, "method": {"name": "harmonic phonons by finite displacements in r²SCAN+rVV10", "program": "Our DFT code for the forces and phonopy 4.13 for the interpolation, with our own scripts for the force constants and sums", "known_error": "In our tests of r²SCAN, 11 of 136 crystals with a measured structure had an imaginary mode, and in 7 crystals whose lowest mode was at 20i to 73i cm⁻¹, VASP's lay within 9 cm⁻¹ of it."}, "notes": ["The values leave out spin–orbit coupling.", "The remaining notes are on the crystal's structure and ground state.", "The gap in r²SCAN+rVV10 is typically 20 to 30% too narrow, by our tests."], "caution": "Some of these results are doubtful; see the notes after them.", "values": {"conductivity_W_per_m_K": null}, "structure": {"cell": {"a": 3.169, "c": 19.319}, "sites": [["W", "1a", 0, 0, 0], ["W", "2h", "1/3", "2/3", 0.3233], ["S", "2g", 0, 0, 0.2424], ["S", "2g", 0, 0, 0.4042], ["S", "2h", "1/3", "2/3", 0.0809]], "relaxed_in": "r²SCAN+rVV10", "starting_structure": "a calculated one from the Alexandria database"}, "ground_state": {"method": "r²SCAN+rVV10", "program": "our DFT code", "energy_above_hull_meV_per_atom": 8, "magnetic_order": "none"}, "notes_on_the_results": {"notes": ["No conductivity was calculated, since the Boltzmann equation needs every phonon to be real.", "There are imaginary modes at 1 of the 8 wavevectors that were calculated. The lowest calculated mode is 10i cm⁻¹ at A. It has 74% of its kinetic energy on W and 26% on S, and moves the atoms mostly perpendicular to c. So the crystal would probably distort at 0 K, unless zero-point motion prevents it. Heat can make such a structure stable, which harmonic phonons can't show.", "The remaining notes are on the crystal's structure and ground state.", "The crystal lies 8 meV per atom above another structure of this formula, a measured one (COD 9012191) in space group P6_3/mmc."]}, "run_times": {"this_property": ["Our DFT code, r²SCAN+rVV10 single point (9 atoms, 216 k-points): 21 s on 4 vCPUs (AMD EPYC).", "Our DFT code, r²SCAN+rVV10 single point, 56 runs: from 9 s (9 atoms, 216 k-points) to 79 s (54 atoms, 36 k-points) on 16 vCPUs, summing to 31 min.", "Our DFT code, r²SCAN DFPT permittivity and Born charges with their ground state (9 atoms, 162 k-points, further k-points of its own for the field's response): 20 s on 16 vCPUs (AMD EPYC).", "phonopy, phonon spectrum and thermal properties from given force constants (9 atoms): 2 s on 4 vCPUs (Intel Xeon).", "phonopy, phonon density of states from given force constants (9 atoms): 2 s on 4 vCPUs (Intel Xeon).", "Together these used 8.5 vCPU-hours."]}}